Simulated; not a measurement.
{"formula": "Na2UNpN4", "space_group": "P2/m", "property": "Mössbauer parameters", "of": {"nucleus": "237Np"}, "method": {"name": "r²SCAN", "program": "dft", "known_error": "In our tests its isomer shifts missed 6 measured ones by 6 mm/s on average, of a range of 92."}, "notes": ["The parameters are for atoms at rest. They are calculated with harder PAW data than usual. Velocities are for the γ ray of 59.54 keV. The coupling is eQVzz, for the ground level's tabulated quadrupole moment Q of +3886 mb (Stone, IAEA, INDC(NDS)-0833, 2021).", "The isomer shift is against NpAl₂, from the density at the nucleus by a straight line that is fitted to the measured shifts of 6 sites. So few sites, of which only one is in a metal, make the known error itself unsure. The one of Np(VI) was missed by 16 mm/s when it was left out of the fit. We haven't compared this nucleus's calculated couplings with measured ones.", "Spin–orbit coupling is left out, which can move the gradients at and beside U and Np. In our tests it moved some heavy elements' by next to nothing, and Bi's in Bi₂Se₃ by over half.", "The gradients are those of the magnetic state, whose order, uneven filling of the orbitals or slight distortion can give a site a gradient or an asymmetry that the structure's symmetry forbids.", "The remaining notes are on the crystal's structure and ground state.", "A partly filled 5f shell has several states in r²SCAN, and a calculation can end in one that is up to 0.1 eV per atom above the lowest, with another gap and another ranking of the magnetic orders. In our tests against measurement, r²SCAN bound U₂N₃ too strongly, by 0.12 to 0.15 eV per atom, though it had UN's formation energy right.", "The ground state's moments on uranium and neptunium are the spins alone, without the orbital moments that spin–orbit coupling brings. The real moments on uranium and neptunium, and their order, may be quite different, or they may vanish.", "r²SCAN puts the filled 5f levels of uranium and neptunium too high and the empty ones too low, so the real gap may be much wider than r²SCAN's.", "With spin–orbit coupling a gap in r²SCAN is usually too narrow, so it needn't be nearer the real one than the gap without.", "r²SCAN can choose the wrong magnetic order, or give one to a crystal that really has none."], "values": {"sites": {"Np": {"isomer_shift_mm_per_s": -17, "quadrupole_coupling_mm_per_s": null}}}, "structure": {"cell": {"a": 5.975, "b": 3.487, "c": 6.119, "beta": 110.55}, "sites": [["Na", "1a", 0, 0, 0], ["Na", "1f", 0, 0.5, 0.5], ["U", "1e", 0.5, 0.5, 0], ["Np", "1g", 0.5, 0, 0.5], ["N", "2m", 0.3136, 0, 0.7825], ["N", "2n", 0.3204, 0.5, 0.264]], "relaxed_in": "r²SCAN", "starting_structure": "a calculated one from the Alexandria database"}, "ground_state": {"method": "r²SCAN", "program": "dft", "energy_above_hull_meV_per_atom": 1, "magnetic_order": "antiferromagnetic"}, "notes_on_the_results": {"notes": ["At Np the calculation gives a quadrupole coupling eQVzz of +166.45 mm/s, from Vzz = +85.1 at 66° to its shortest bond (to N) and η = 0.15, with Vzz in 10²¹ V/m².", "No quadrupole coupling is given as a value, since the f shell may be partly filled, and this calculation can't be relied on for which of its orbitals are filled.", "No hyperfine field is given, since at Np it usually comes mostly from the 5f electrons' orbital moment, which needs spin–orbit coupling."]}, "run_times": {"this_property": ["r²SCAN single point with electric field gradients (16 atoms, 168 k-points, spin-polarised, 800 eV cutoff): 5.1 min on 16 vCPUs (Intel Xeon)."]}}